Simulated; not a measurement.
{"formula": "CaFeZr2N4", "space_group": "Cmcm", "property": "plasma frequency and Fermi velocity", "method": {"name": "r²SCAN", "program": "The DFT code and BoltzTraP2 26.3.1", "known_error": "In our tests on 28 metals, its plasma frequencies missed the measured ones by 13% in the median and were mostly too high, most of all in the magnets Fe and FeSn, at 1.7 and 2.6 times the measured."}, "notes": ["BoltzTraP2 interpolated the bands from 420 irreducible k-points. The sums over the Fermi surface are at 300 K, without spin–orbit coupling, averaged over magnetic domains. The plasma frequency is Drude's, unscreened. All electrons are taken to have one mean free path λ, which isn't calculated. Correlations that make electrons heavier are left out.", "These are the figures of the magnetic order that is given, and can change much with that order.", "The remaining notes are on the crystal's structure and ground state.", "r²SCAN can give a metal moments that are too large, or that the real one lacks, and can choose the wrong order."], "caution": "The crystal's structure or ground state is in some doubt; see the notes after the results.", "structure": {"cell": {"a": 3.249, "b": 11.044, "c": 11.209}, "sites": [["Ca", "4c", 0, 0.1017, 0.25], ["Fe", "4c", 0, 0.8349, 0.25], ["Zr", "8f", 0, 0.3683, 0.0477], ["N", "4a", 0, 0, 0], ["N", "4c", 0, 0.4319, 0.25], ["N", "8f", 0, 0.2645, 0.612]], "relaxed_in": "r²SCAN", "starting_structure": "a calculated one from the Alexandria database"}, "values": {"plasma_frequency_eV": 1.92, "rms_fermi_velocity_1e5_m_per_s": 2.53, "resistivity_times_mean_free_path_1e-16_ohm_m2": 36.4, "lowest_plasma_frequency_eV": 1.36, "highest_plasma_frequency_eV": 2.41, "resistivity_times_mean_free_path_along_best_axis_1e-16_ohm_m2": 26.4, "resistivity_times_mean_free_path_along_worst_axis_1e-16_ohm_m2": 65.0}, "ground_state": {"method": "r²SCAN", "program": "dft", "energy_above_hull_meV_per_atom": 48, "magnetic_order": "antiferromagnetic"}, "notes_on_the_results": {"notes": ["The plasma frequency is 2.41 eV along a, 1.86 along c and 1.36 along b, with a root mean square of 1.92. On their own k-mesh, these sums have 0.28 states per eV and atom at the Fermi level.", "The resistivity times λ is 26.4 × 10⁻¹⁶ Ω m² along a, 34.2 along c and 65.0 along b, with a harmonic mean of 36.4.", "The remaining notes are on the crystal's structure and ground state.", "In its magnetic order, a distortion shifts atoms by up to 0.03 Å, which is averaged out in the structure that is given.", "Without a U, r²SCAN may turn an insulating nitride with moments into a metal: in our tests HSE06 opened a gap of over 0.3 eV in 12 of 40 such metals."]}, "run_times": {"this_property": ["r²SCAN single point with band energies, 5 runs (32 atoms, 320 k-points, spin-polarised): from 78 s (bands at 73 k-points) to 11 min (bands at 320 k-points) on 16 vCPUs (AMD EPYC), summing to 20 min.", "BoltzTraP2, band interpolation and Boltzmann transport, 3 runs (32 atoms, 12 bands): from 3 s (73 irreducible k-points) to 4 s (420 irreducible k-points) on 4 vCPUs (AMD EPYC), summing to 10 s.", "Together these used 5.4 vCPU-hours."]}}